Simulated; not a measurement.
{"formula": "FrTa(PO4)2", "space_group": "C2/m", "property": "spin–orbit splittings at the band edges", "method": {"name": "r²SCAN with spin–orbit coupling", "program": "dft", "known_error": "In our tests on 11 semiconductors with no atom heavier than tellurium, r²SCAN's split-off energies were typically 5% under the measured ones (in Carrier and Wei, arXiv:cond-mat/0403409), while its gaps are usually too narrow, and its spin splittings have had only one test against measurement (Sakano et al., arXiv:1205.3005)."}, "notes": ["The bands, and so the gap, were made self-consistent with spin–orbit coupling, with no atom moved.", "The crystal has an inversion, which with time reversal keeps every level twofold, so no band's spins are split.", "Coordinates of k are in the reciprocal axes of the conventional cell.", "The remaining notes are on the crystal's structure and ground state.", "Nearly all the compounds of Fr from which the hull is built are copies of like elements' compounds, so a missing competing phase is likelier than usual.", "In a wide-gap oxide of Ti, V, Nb, Ta, Mo or W, the gap in r²SCAN is typically 0 to 15% below the measured edge of absorption, by our tests."], "values": {"r²SCAN_gap_without_the_coupling_eV": 3.94, "r²SCAN_gap_with_the_coupling_eV": 3.84, "valence_top_at": "zone-boundary point k = (1, 0, −0.5)", "conduction_bottom_at": "Γ", "valence_spin_splitting_meV": 0, "valence_spin_splitting_coefficient_α_eV_Å": 0, "conduction_spin_splitting_meV": 0, "conduction_spin_splitting_coefficient_α_eV_Å": 0}, "structure": {"cell": {"a": 8.768, "b": 5.251, "c": 9.08, "beta": 93.31}, "sites": [["Fr", "2a", 0, 0, 0], ["Ta", "2c", 0, 0, 0.5], ["P", "4i", 0.3555, 0, 0.6879], ["O", "4i", 0.2099, 0, 0.5812], ["O", "4i", 0.3228, 0, 0.8457], ["O", "8j", 0.0502, 0.2637, 0.3562]], "relaxed_in": "r²SCAN", "starting_structure": "a guess, made by putting other elements into another crystal's structure, with its cell estimated from like compounds, by learned potentials and a fit to DFT's volumes"}, "ground_state": {"method": "r²SCAN", "program": "dft", "energy_above_hull_meV_per_atom": 0, "magnetic_order": "none"}, "notes_on_the_results": {"notes": ["Without the coupling, neither edge is a threefold level that lies clear of the other bands, so no split-off energy is given."]}, "run_times": {"this_property": ["r²SCAN+SOC single point with band energies (12 atoms, 50 k-points, with a search for the band edges over many further k-points): 3.0 min on 16 vCPUs (Intel Xeon)."]}}